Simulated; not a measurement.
{"formula": "KPd2P2", "space_group": "C2/m", "property": "electric field gradients and quadrupole couplings", "method": {"name": "r²SCAN", "program": "dft", "known_error": "In our tests on 74 crystals, 83 quadrupole couplings of various elements lay typically 10% from the measured ones, and within 25% four times in five, though small ones can be far off."}, "notes": ["The gradients are for atoms at rest. Vzz is the tensor's principal value of largest size. A coupling is the size of eQVzz/h, for the isotope's tabulated quadrupole moment Q (Stone, IAEA, INDC(NDS)-0833, 2021)."], "caution": "Some of these results are doubtful; see the notes after them.", "values": {"sites": {"K": {"Vzz_1e21_V_per_m2": 1.9, "asymmetry": 0.59, "Vzz_axis": "along b", "isotope": "39K", "quadrupole_coupling_size_MHz": 2.77, "highest_NQR_line_MHz": 1.46}, "Pd": {"Vzz_1e21_V_per_m2": null}, "P": {"Vzz_1e21_V_per_m2": -5.3, "asymmetry": 0.72}}}, "structure": {"cell": {"a": 5.428, "b": 7.006, "c": 6.35, "beta": 111.46}, "sites": [["K", "2a", 0, 0, 0], ["Pd", "4h", 0, 0.1948, 0.5], ["P", "4i", 0.3842, 0, 0.6264]], "relaxed_in": "r²SCAN", "starting_structure": "a calculated one from the Alexandria database"}, "ground_state": {"method": "r²SCAN", "program": "dft", "energy_above_hull_meV_per_atom": 1, "magnetic_order": "none"}, "notes_on_the_results": {"notes": ["In 10²¹ V/m², Vzz comes out as +6.13 (asymmetry 0.30) at Pd. That isn't given as a value, since it's what is left of large parts that cancel, on which our codes have disagreed.", "At P, a coarser mesh of k-points may change the gradient by up to a quarter, or by 0.04 × 10²¹ V/m² where it is small."]}, "run_times": {"this_property": ["r²SCAN single point with electric field gradients, 2 runs (5 atoms): 9 s (1,701 k-points) and 27 s (3,456 k-points) on 16 vCPUs (Intel Xeon)."]}}